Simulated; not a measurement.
{"formula": "BaSr2In", "space_group": "P4mm", "property": "electric field gradients and quadrupole couplings", "method": {"name": "r²SCAN", "program": "dft", "known_error": "These runs use the DFT code's usual PAW data, as the ground state did."}, "notes": ["The gradients are for atoms at rest. Vzz is the tensor's principal value of largest size. A coupling is the size of eQVzz/h, for the isotope's tabulated quadrupole moment Q (Stone, IAEA, INDC(NDS)-0833, 2021). A site's number counts its element's sites in the structure's order.", "Spin–orbit coupling is left out, which can move the gradients at and beside In. In our tests it moved some heavy elements' by next to nothing, and Bi's in Bi₂Se₃ by over half.", "The gradients are those of the magnetic state, whose order, uneven filling of the orbitals or slight distortion can give a site a gradient or an asymmetry that the structure's symmetry forbids. Where it makes a site's atoms differ, the largest is given. An NQR line leaves out the hyperfine field of that order, which would split it."], "caution": "Some of these results are doubtful; see the notes after them.", "values": {"sites": {"Ba": {"Vzz_1e21_V_per_m2": -4.34, "asymmetry": 0.0, "isotope": "137Ba", "quadrupole_coupling_size_MHz": 24.7, "highest_NQR_line_MHz": 12.4}, "Sr1": {"Vzz_1e21_V_per_m2": 0.77, "asymmetry": 0.0, "isotope": "87Sr", "quadrupole_coupling_size_MHz": 5.71, "highest_NQR_line_MHz": 0.952}, "Sr2": {"Vzz_1e21_V_per_m2": -0.56, "asymmetry": 0.0, "isotope": "87Sr", "quadrupole_coupling_size_MHz": 4.11, "highest_NQR_line_MHz": 0.684}, "In": {"Vzz_1e21_V_per_m2": -7.32, "asymmetry": 0.0, "Vzz_axis": "along c", "isotope": "115In", "quadrupole_coupling_size_MHz": 137, "highest_NQR_line_MHz": 22.8}}}, "structure": {"cell": {"a": 4.151, "c": 11.023}, "sites": [["Ba", "1a", 0, 0, 0], ["Sr", "1a", 0, 0, 0.3703], ["Sr", "1b", 0.5, 0.5, 0.6727], ["In", "1b", 0.5, 0.5, 0.2002]], "relaxed_in": "r²SCAN", "starting_structure": "a calculated one from the Alexandria database"}, "ground_state": {"method": "r²SCAN", "program": "dft", "energy_above_hull_meV_per_atom": null, "magnetic_order": "antiferromagnetic"}, "notes_on_the_results": {"notes": ["At Ba, Sr1 and Sr2, a coarser mesh of k-points may change the gradient by up to a quarter, or by 0.04 × 10²¹ V/m² where it is small.", "The remaining notes are on the crystal's structure and ground state.", "Only some starts reach its moments, and DFT often gives such a metal moments that the real one lacks, so this one's may not be real.", "We don't give the energy above the hull, which is in doubt."]}, "run_times": {"this_property": ["r²SCAN single point with electric field gradients (8 atoms, 1,176 k-points, spin-polarised): 2.0 min on 16 vCPUs (Intel Xeon).", "r²SCAN single point with electric field gradients on a coarser k-mesh as a check (8 atoms, 484 k-points, spin-polarised): 93 s on 4 vCPUs (Intel Xeon).", "Together these used 38 vCPU-minutes."]}}